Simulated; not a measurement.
{"formula": "C9H4Br3N", "space_group": "P2_1/c", "property": "Bader charges", "method": {"name": "r²SCAN+rVV10, with Bader's analysis of the density", "program": "our DFT code", "known_error": "In our tests on over 100 crystals, our DFT code's and VASP's mean charges of an element differed by 0.01 e in the median, and by about 0.3 e at most, in perchlorates, where our DFT code's match a calculation with all the electrons."}, "notes": ["Sites are numbered by element in the order of the structure's list, and are given only where an element's atoms differ by 0.05 e or more.", "A Bader charge is not an oxidation state: in a salt it's usually smaller, and in an alloy it also counts how the atoms share the space.", "Our own script averages the atoms' charges, and gives any maximum of the density on a bond between two like atoms of a non-metal or metalloid to those atoms.", "The remaining notes are on the crystal's structure and ground state.", "In a crystal of molecules, the gap in r²SCAN+rVV10 was typically 35 to 45% narrower than by G₀W₀ in our tests."], "values": {"mean_charges_e": {"C": 0.11, "H": 0.1, "N": -1.27, "Br": -0.06}, "charges_of_unlike_sites_e": {"C1": 0.03, "C2": 0.06, "C3": -0.11, "C4": -0.09, "C5": 0.01, "C6": 0.57, "C7": 0.02, "C8": 0.66, "C9": -0.11}, "mean_basin_volumes_Å3": {"C": 9.8, "H": 6.0, "N": 16.4, "Br": 34.2}}, "structure": {"cell": {"a": 3.882, "b": 12.164, "c": 19.736, "beta": 97.87}, "sites": [["C", "4e", -0.0027, 0.0411, 0.1956], ["C", "4e", 0.0283, 0.0806, 0.9028], ["C", "4e", 0.0997, 0.52, 0.3726], ["C", "4e", 0.1549, 0.6595, 0.6367], ["C", "4e", 0.1914, 0.5393, 0.7359], ["C", "4e", 0.2796, 0.6414, 0.7067], ["C", "4e", 0.3107, 0.5207, 0.8058], ["C", "4e", 0.409, 0.1976, 0.6923], ["C", "4e", 0.4893, 0.1001, 0.6591], ["H", "4e", 0.0673, 0.6176, 0.2809], ["H", "4e", 0.1153, 0.095, 0.9565], ["H", "4e", 0.2464, 0.0556, 0.3295], ["H", "4e", 0.2459, 0.259, 0.6638], ["N", "4e", 0.4774, 0.7183, 0.7433], ["Br", "4e", 0.2448, 0.7052, 0.0957], ["Br", "4e", 0.3223, 0.6307, 0.4304], ["Br", "4e", 0.31, 0.0833, 0.5657]], "relaxed_in": "r²SCAN+rVV10", "starting_structure": "a measured one from the Crystallography Open Database"}, "ground_state": {"method": "r²SCAN+rVV10", "program": "our DFT code", "energy_above_hull_meV_per_atom": 302, "magnetic_order": "none"}, "notes_on_the_results": {"notes": ["The remaining notes are on the crystal's structure and ground state.", "Its volume ends 5% smaller than in the measured structure from which it began. The calculation leaves out thermal and zero-point expansion."]}, "run_times": {"this_property": ["Our DFT code, r²SCAN+rVV10 single point with Bader charges (68 atoms, 40 k-points): 67 s on 16 vCPUs (Intel Xeon)."]}}